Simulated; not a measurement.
{"film": "amorphous In–Ga oxide (In:Ga = 2:1)", "defect": "one added H", "method": "Plane-wave PAW DFT in VASP 6.6.1, with the potentials In_d, Ga_d_GW, Zn, O and H, at 450 eV, in a periodic amorphous cell of about 72 metal atoms, made self-consistent at the one k-point (¼, ¼, ¼). Each run begins with a rough one in PBEsol, which in a charged cell gives a BRMIX warning, as it starts from neutral atoms. Every run is a single point at a structure that r²SCAN relaxed in our DFT code, in a cell that a learned potential had quenched. A defect's structure is a minimum from a search about one site. It needn't be the lowest there, nor its charge the stable one. The cell has one defect for about 100 O, and a uniform background cancels any charge. Its O are matched to the perfect film's by the least movement, which also names any vacant site, and a distance from the defect is from the nearest of that site and its H. r²SCAN and LAK are meta-GGAs, and HSE06 is a screened hybrid. A quadrupole coupling, as NMR sees it, is C_Q = eQV_zz/h, where V_zz is the largest principal value in size of the electric field gradient at the nucleus, with the atoms at rest and no spin. η is that tensor's asymmetry, from 0 to 1, and near 1 the sign of C_Q means little. Q is 2.85783 for ²H, −25.58 for ¹⁷O, 772 for ¹¹⁵In, 107 for ⁷¹Ga and 122 for ⁶⁷Zn, in mb (Pyykkö, Mol. Phys. 116, 1328, 2018), the last good to 8%. The cores are frozen, so their polarisation is left out. The atoms described are any H, any hydroxyl's O, the nearest metal to any H on metal and, where electrons are trapped, the nearby metal or pair of metals whose spheres gain most s electrons in r²SCAN. Beside an H, those must also match the metals that hold the electrons in our DFT code. If that leaves no O or no metal, the most changed one is added, which is that within 4 Å whose 1s level the defect moves most, up or down. In, Ga and Zn count as bonded to O within 2.65, 2.35 and 2.5 Å, and to H within 2.45, 2.2 and 2.25, and H to O within 1.3.", "film's_making": "The film is modelled by 8 cubic, periodic and stoichiometric cells of 180 atoms, with no surface and no hydrogen of their own. A learned potential cooled each from a melt, at 10 K/ps from 1,900 to 700 K, at no pressure. r²SCAN relaxed the cells to zero pressure, though a cube keeps a shear stress of about 1 GPa, and aged them: it put a vacancy (neutral, and +2) or a proton at each O, or a hydride beside each metal atom, relaxed, undid that and relaxed again, and kept any form that was over 0.04 eV lower with no O–O or metal–metal bond. A wider search can still find lower ones. A sputtered or ALD film isn't made so, and its structure may differ.", "known_errors": "Against PySCF's r²SCAN with all electrons in 11 small molecules, the gradients at In, Ga and Zn were on average 10 to 12% too small with the usual potentials, and 2 to 4% with semicore ones, which free the next s and p shells. With either they were about 4% too small at O, and 3% too large at H. In four cells of amorphous InGaZnO₄, semicore potentials raised In's by 10%, Ga's by 9% and Zn's by 4%. No value here is corrected for that. In five defects' cells with the usual potentials, a cutoff of 600 eV or four k-points moved an element's in r²SCAN by under 1% on average. No larger cell was tried, and no second code has repeated a film.", "lab_check": "Against seven measured couplings of Zn, Ga and O in crystalline oxides and hydroxides, r²SCAN's median miss was 20%, which misses our bar of 15%, LAK's 20% and HSE06's 18%. r²SCAN's were 20 to 26% too small at three Ga, 43% at the one Zn, and up to 17% too large at three O. With semicore potentials, which we tried afterwards, its median miss was 18%. We found none at In or H, or in a film.", "series": "Quadrupole couplings: added H atoms in amorphous In–Ga oxide (In:Ga = 2:1)", "cell": {"name": "cell 3, site 110", "atoms_with_no_defect": "In48 Ga24 O108", "side_Å": 13.19, "film's_density_g/cm³": 6.44}, "charge": "−1", "hydrogen_is": "H on metal", "atoms_within_4_Å_of_the_defect_or_described_below,_by_their_numbers_in_this_cell,_xyz_in_Å": "H 180: 0.00 0.00 0.00; In 30: 1.54 -0.74 0.52; In 9: -0.86 1.57 0.12; O 175: 0.34 -2.37 -0.08; O 162: -2.37 0.40 -0.79; O 128: -0.83 1.07 2.20; O 169: 0.32 1.69 -2.05; O 82: 1.70 -0.61 -2.02; O 83: 2.47 1.20 0.38; O 102: -1.87 -1.65 1.63; Ga 68: -2.81 -1.09 0.15; Ga 63: 0.09 0.10 -3.11; O 110: 0.51 3.13 0.49; In 36: 2.45 1.51 -1.69; Ga 56: -1.97 -0.27 2.82; O 125: 1.92 -1.21 2.65; In 38: -0.65 -3.35 1.40; O 178: 3.44 -1.52 0.03; O 104: -0.79 -1.81 -3.22; In 28: 0.51 -3.25 -1.89; O 109: -2.69 -2.61 -0.92; O 156: -2.26 3.07 0.67; In 4: 2.16 2.68 2.01", "about_this_form": ["This form came from a search for H on metal, which usually isn't the lowest at this charge: in r²SCAN a hydroxyl beside a metal–metal bond is often lower."], "nuclei": [{"nucleus": "²H of atom 180", "is": "an H on metal", "neighbours_(and_how_many_O_each_metal_has)": "In at 1.79 Å (5 O), In at 1.80 Å (5 O); nearest O at 2.39 and 2.53 Å", "C_Q_MHz": {"r²SCAN": 0.088, "LAK": 0.091, "HSE06": 0.09}, "η": {"r²SCAN": 0.15, "LAK": 0.14, "HSE06": 0.15}}, {"nucleus": "¹⁷O of atom 128", "is": "the most changed O within 4 Å", "neighbours_(and_how_many_O_each_metal_has)": "Ga at 1.86 Å (4 O), In at 2.12 Å (6 O), In at 2.14 Å (5 O)", "from_the_defect_Å": 2.58, "in_the_perfect_film": "Ga at 1.90 Å (4 O), In at 2.10 Å (5 O), In at 2.21 Å (5 O)", "moved_from_there_Å": 1.09, "in_the_perfect_film_in_r²SCAN": {"C_Q_MHz": 4.52, "η": 0.73}, "C_Q_MHz": {"r²SCAN": 4.39, "LAK": 4.04, "HSE06": 4.63}, "η": {"r²SCAN": 0.13, "LAK": 0.1, "HSE06": 0.17}}, {"nucleus": "¹¹⁵In of atom 30", "is": "the nearest metal to an H on metal", "neighbours": "O at 2.11, 2.11, 2.15, 2.21 and 2.55 Å; H at 1.79 Å; nearest metal Ga at 3.10 Å", "from_the_defect_Å": 1.79, "in_the_perfect_film": "O at 2.09, 2.09, 2.19, 2.19 and 2.21 Å; nearest metal Ga at 3.25 Å", "moved_from_there_Å": 0.24, "in_the_perfect_film_in_r²SCAN": {"C_Q_MHz": 208, "η": 0.81}, "C_Q_MHz": {"r²SCAN": 296, "LAK": 295, "HSE06": 307}, "η": {"r²SCAN": 0.6, "LAK": 0.6, "HSE06": 0.59}}], "other_atoms_within_4_Å": {"columns": "the atom (and its neighbours), its distance from the defect in Å, C_Q in MHz in the perfect film in r²SCAN, the same here in r²SCAN, LAK and HSE06, and η here in r²SCAN", "rows": ["In 9 (5 O and 1 H, was 5 O) 1.80 -161 221 221 229 0.87", "O 175 (In3) 2.39 5.57 6.23 5.82 6.49 0.48", "O 162 (In2Ga) 2.53 -4.44 5.02 4.63 5.30 0.77", "O 169 (In3Ga) 2.68 1.61 -2.40 -2.32 -2.47 0.45", "O 82 (In2Ga2, was InGa2) 2.71 -4.66 -4.68 -4.56 -4.74 0.45", "O 83 (In4) 2.77 3.35 3.12 2.99 3.20 0.23", "O 102 (InGa2) 2.98 4.62 5.54 5.16 5.77 0.18", "Ga 68 (4 O) 3.02 -16.0 -14.0 -14.1 -14.6 0.76", "Ga 63 (5 O) 3.11 24.5 24.9 25.0 25.6 0.31", "O 110 (In3Ga) 3.21 2.43 2.57 2.49 2.62 0.91", "In 36 (6 O) 3.34 131 -127 -128 -132 0.87", "Ga 56 (4 O) 3.45 -18.1 -14.5 -14.6 -15.0 0.64", "O 125 (In3Ga) 3.49 1.66 2.37 2.23 2.51 0.46", "In 38 (5 O) 3.69 -163 173 172 183 0.80", "O 178 (In2Ga) 3.76 3.57 3.05 2.86 3.12 0.66", "O 104 (InGa3) 3.78 -2.21 1.99 1.94 -2.08 0.97", "In 28 (5 O) 3.80 -260 -284 -282 -300 0.93", "O 109 (InGa2) 3.86 3.03 3.07 2.88 3.19 0.84", "O 156 (In3Ga) 3.87 2.09 -1.51 -1.42 -1.59 0.71", "In 4 (7 O) 3.99 -150 -146 -144 -154 0.75"]}, "run_times": ["r²SCAN ground state, with core levels and field gradients, in VASP, 2 runs (180 to 181 atoms): 719 to 1,109 s each on 16 vCPUs (AMD EPYC).", "LAK ground state, with core levels and field gradients, in VASP (181 atoms): 1,662 s on 16 vCPUs (AMD EPYC).", "HSE06 ground state, with core levels and field gradients, in VASP (181 atoms): 3,550 s on 16 vCPUs (AMD EPYC)."]}